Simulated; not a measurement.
{"formula": "Mg2Ge", "space_group": "Fm-3m", "property": "sound speeds, the Debye temperature, and rough estimates of the thermal conductivity", "method": {"name": "Christoffel's equation for sound, starting from the crystal as relaxed in BLYP", "program": "dft", "run_in": "BLYP", "by_quantity": ["Debye temperature, longitudinal speed of sound, transverse speed of sound: BLYP, from the elastic constants"], "in_general": "The elastic constants, from strained cells in the ground state's own method, give the speeds and the Debye temperature. Cahill's model gives the conductivity of a glass, and Slack's formula a rough one for the crystal, with no scattering calculated and the anharmonicity guessed from Poisson's ratio. In our test on 51 measured crystals, with r²SCAN's elastic constants, Slack's was typically off by a factor of 2.6, either way. The ground state's own program gives the stresses. Our own scripts fit the elastic constants to them, and apply the published formulas."}, "values": {"longitudinal_sound_speed_of_a_polycrystal_in_km/s": 5.79, "shear_sound_speed_of_a_polycrystal_in_km/s": 3.7, "Debye_mean_of_the_sound_speeds_in_km/s": 4.06, "highest_sound_speed_in_any_direction_in_km/s": 5.87, "lowest_sound_speed_in_any_direction_in_km/s": 3.63, "acoustic_impedance_of_a_polycrystal_in_MRayl": 17.2, "Debye_temperature_from_the_elastic_constants_in_K": 428, "least_lattice_thermal_conductivity_at_300_K_by_Cahill's_model_in_W/(m_K)": 0.82, "lattice_thermal_conductivity_at_300_K_by_Slack's_formula_in_W/(m_K)": 37.5}, "structure": {"cell": {"a": 6.471}, "sites": [["Mg", "8c", 0.25, 0.25, 0.25], ["Ge", "4a", 0, 0, 0]], "relaxed_in": "BLYP", "starting_structure": "a measured one from the Crystallography Open Database"}, "notes_on_the_results": {"notes": ["Sound, from the elastic constants by the DFT code's BLYP: in a polycrystal 5.79 km/s lengthwise and 3.70 in shear, from a bulk modulus of 45.5 GPa, a shear modulus of 40.6 GPa and a density of 2.97 g/cm³. Its acoustic impedance is 17.2 MRayl.", "The three waves' speeds in km/s are 5.87, 3.63 and 3.63 along a. Over all directions they range from 3.63 to 5.87.", "Debye temperature: 428 K, from a mean speed of 4.06 km/s, which is over the single crystal's directions and weights the slowest waves most.", "Cahill's model gives 0.82 W/(m K) at 300 K for the conductivity that its lattice would have as a glass, which is roughly the least that it could have.", "Slack's formula gives 38 W/(m K) at 300 K, for 3 atoms in the primitive cell and a Grüneisen parameter of 1.13, which is only guessed from Poisson's ratio, 0.16. No scattering of phonons was calculated."]}, "run_times": {"this_calculation": ["BLYP relaxation in a fixed cell for the elastic constants, 2 runs (3 atoms, 16×16×16 k-mesh, 3 steps): 14 to 32 s each on 16 vCPUs (Intel Xeon)."]}}